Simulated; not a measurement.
{"formula": "Nb4Ru5Ir4", "space_group": "I4/m", "property": "optical response and colour of a metal", "method": {"name": "r²SCAN", "program": "dft", "known_error": "In our tests on 21 metals, its reflectance near 633 nm missed the measured one by 4 percentage points in the median, but by 19 to 28 in copper, TiN and AuAl₂, and in an earlier test by 38 in VN."}, "notes": ["The spectrum is that of independent particles, without local fields or spin–orbit coupling. The free electrons' damping isn't calculated, but taken as 0.1 eV. The transitions between bands are smeared by 0.1 eV, and their lifetimes, which would smooth peaks and dips, are left out.", "A reflectance is a flat surface's at normal incidence, and the colour is that of its mirror reflection in daylight. They and ε are means over polarisations. The film is free-standing and has that mean ε, and the sunlight is AM1.5G. The sphere is far smaller than the wavelength, and a value for a range is a mean over photon energy.", "The lowest plasmon is taken as the first energy at which ε₁ rises through zero with an ε₂ under 2, or under 5 if that zero is sharp."], "structure": {"cell": {"a": 10.012, "c": 3.892}, "sites": [["Nb", "8h", 0.1385, 0.2218, 0], ["Ru", "2a", 0, 0, 0], ["Ru", "8h", 0.3082, 0.4646, 0], ["Ir", "8h", 0.0804, 0.6113, 0]], "relaxed_in": "r²SCAN", "starting_structure": "a calculated one from the Alexandria database"}, "values": {"unscreened_plasma_energy_of_free_electrons_eV": 3.38, "least_unscreened_plasma_energy_over_polarisations_eV": 2.96, "polarisation_of_plasmon_and_onset": "along c", "lowest_plasmon_eV": null, "interband_onset_eV": null, "reflectance_percent": {"450 nm": 63, "550 nm": 63, "633 nm": 64, "650 nm": 65}, "permittivity_at_633_nm": {"ε1": -0.09, "ε2": 41}, "interband_ε2": {"0.5 eV": 119, "0.75 eV": 81, "1 eV": 68, "1.25 eV": 54, "1.5 eV": 50, "2 eV": 39, "3 eV": 31, "5 eV": 13}, "plasmonic_quality_−ε1/ε2_at_633_nm": 0.0, "colour_CIELAB": {"L*": 83, "a*": 1, "b*": 0, "C*": 1}, "sunlight_absorbed_by_an_opaque_piece_percent": 34, "daylight_through_a_10_nm_film_percent": 11, "width_of_hyperbolic_range_eV": 0.0, "absorption_of_a_small_sphere_in_water_um2_per_um3": {"400 to 700 nm": 7.4, "700 to 1350 nm": 2.7}, "mean_interband_ε2_from_800_to_2500_nm": 69}, "ground_state": {"method": "r²SCAN", "program": "dft", "energy_above_hull_meV_per_atom": 89, "magnetic_order": "none"}, "notes_on_the_results": {"notes": ["The free electrons' plasma energy is 3.38 eV (3.0 across c and 4.1 along c). The plasmon is given for light polarised along c, where the crystal conducts best. That polarisation's ε₁ first rises through zero at 0.80 eV, but with an ε₂ of 83 that is too damped to count as a plasmon. That polarisation has no plasmon up to 24 eV.", "For light polarised along c, the ε₂ of the transitions between bands is already over 1 at 0.3 eV, the lowest energy that is looked at, so no onset is given.", "At 633 nm, by axis, ε is 1.5 + 40i across c and −3.3 + 42i along c. Depending on the polarisation, it reflects 64% across c and 66% along c, a contrast of 2 points.", "The absorption of a small sphere of it in water has no strong, clear peak between 0.5 and 5 eV, but rises to 33 μm² per μm³ by 5 eV. The sphere's plasmon needs ε₁ near −3.5 and a small ε₂.", "From 1.66 eV to 2.63 eV, ε₁ is negative for one polarisation and positive for another, and that is the widest of several such stretches. But to count as hyperbolic it has to be larger in size than ε₂ in both, and no such range is 0.05 eV wide. Within that stretch it comes nearest at 1.87 eV, where ε is 2.7 + 41i across c and −2.7 + 44i along c."]}, "run_times": {"this_property": ["r²SCAN single point with independent-particle optics (13 atoms, 324 k-points, 162-point k-mesh for the optics, 227 bands, k·p interpolation between the k-points): 3.7 min on 4 vCPUs (Intel Xeon)."]}}